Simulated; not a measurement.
{"property": "adsorption energy", "adsorbate": "SnCl4", "adsorbate_name": "tin tetrachloride", "adsorbate_formula": "Cl4Sn", "surface": "Ru(0001), with a quarter layer of O in hcp hollows (2×2)", "series": ["Adsorption of the compounds MCl4 on Ru(0001), with a quarter layer of O in hcp hollows (2×2), changing the central atom M", "Adsorption of SnCl4 on the metals, nitrides and oxides that meet in selective deposition, changing the surface", "Adsorption of SnCl4 on Ru(0001), changing how the surface is ended"], "definition": "The energy of the slab with one adsorbate, less those of the relaxed clean slab and the free adsorbate, so that a negative one means binding. It has no zero-point, thermal or spin–orbit term.", "method": "Plane-wave PAW DFT, with a dipole correction and Gaussian smearing of 0.2 eV, extrapolated to none. r²SCAN+rVV10 relaxed the slabs at a cutoff of 570 eV with a shifted 2×2 mesh, and their energies are single points with a shifted 3×3 mesh. rev-vdW-DF2 and vdW-DF2 each relaxed the lowest structure and its references again, with no search of its own (so a looser form may be lower in it) and with the slab scaled to its own lattice, at 510 eV (570 for vdW-DF2). The free adsorbate is in a box, at Γ with 0.01 eV of smearing. The DFT code's cutoffs are the middle of a smooth edge, and its single points have its search for lower electronic states. The slab's runs have no spin.", "slab": "The slab was cut from the bulk crystal, with 4 atomic layers. The lowest 2 are held at the bulk's places. Its cell has 64 Ru and 4 O, and one adsorbate on one side, which is 0.99 per nm².", "search": "The learned potential PET-MAD with D3 and another learned potential proposed poses from 208 starts and 48 further moves. DFT took a few steps in 17 trials, and went on to relax 7. The search was for the whole molecule, and didn't look for its reactions, whose products may lie much lower. Starts were put in contact, so a barrier may lie between the gas and a structure here.", "known_errors": "This sort of face wasn't checked against measurements. On others r²SCAN+rVV10 mostly bound small adsorbates too strongly, with mean errors of 23% for atoms, radicals and CO on bare metals, 31% for other molecules there and 41% on bare conducting compounds. Against the RPA on its own structures, on Cu, Ru, Mo and TiN, r²SCAN+rVV10 bound molecules more strongly by 0.42 eV on average (44%, in 38 cases), and atoms and radicals by 0.45 eV (12%, in 17). rev-vdW-DF2 did so by 21% and 13%. In 70 random cases, two searches that were at least as thorough as this one differed by over 0.05 eV in five (by up to 1.2 eV, or about 50%), and in a sixth only one of them found a minimum with the molecule whole. So a lower structure is missed in a few per cent or more. In 25 cases, 1.3 to 2 times the area moved the energy by 0.02 eV on average (1%), and 0.19 at most. On ten metallic faces two more held layers moved CO's and O's energies by 0.06 eV on average (2%), and by 0.13 at most.", "outcome": "No start stayed whole when DFT relaxed it, even one that began with no bond to the surface, so there is no value for the whole adsorbate. The rest is for the lowest product of those starts or of the same at other sites, which needn't be the lowest that there is.", "energy_of_that_product_eV": {"r²SCAN+rVV10": -3.99, "rev-vdW-DF2": -3.78, "vdW-DF2": null}, "why_null": {"vdW-DF2": "It didn't keep this form in that functional. It is split into Sn (bonded to the surface's O) and 4 × Cl (bonded to the surface's Ru). Within the adsorbate 4 Sn–Cl bonds opened."}, "agreement": "The 2 functionals agree on the sign. They span 0.21 eV, or 5% of r²SCAN+rVV10's value.", "in_r²SCAN+rVV10": {"geometry": {"about": "A bond here is a distance within 0.4 Å of the sum of two covalent radii, or 0.3 Å with H.", "binding": "It is split into Cl3Sn (bonded to the surface's O and Ru) and Cl (bonded to the surface's Ru). Within the adsorbate 1 Sn–Cl bond opened.", "bonds_to_the_surface": {"adsorbate Cl (which had bonds to 1 Sn) to surface Ru": {"ang": [2.46, 2.46, 2.46, 2.46], "bond_index_ICOBI": [0.33, 0.33, 0.33, 0.29]}, "adsorbate Sn (which had bonds to 4 Cl) to surface O (which had bonds to 3 Ru)": {"ang": [2.06], "bond_index_ICOBI": [0.53]}, "adsorbate Cl (which had bonds to 1 Sn) to surface Ru (which had 1 O among its neighbours)": {"ang": [2.51, 2.51], "bond_index_ICOBI": [0.23, 0.23]}}, "height_of_its_lowest_Cl_over_the_outermost_O_ang": 0.86, "its_most_changed_bonds_free_and_adsorbed_ang": {"Sn–Cl": [[2.295, 2.843], [2.295, 2.827], [2.295, 2.825]]}, "largest_move_in_the_slab_but_for_H_ang": {"O": 0.11}, "shortest_distance_to_its_periodic_images_ang": 5.71}, "rVV10's_term_within_the_whole_eV": -0.92, "bader_charges_e": {"net_on_the_adsorbate's_atoms": -0.86, "at_its_closest_bonds_before_and_after": {"surface Ru": [-0.01, 0.13], "adsorbate Sn (which had bonds to 4 Cl)": [2.08, 1.33], "surface O (which had bonds to 3 Ru)": [-0.93, -1.14], "adsorbate Cl (which had bonds to 1 Sn)": [-0.52, -0.58]}}, "dipole_of_the_free_adsorbate_debye": 0.0, "work_function_clean_and_covered_eV": [5.29, 4.91], "d_band_centre_of_the_clean_site_from_the_fermi_level_eV": {"Ru": -1.64}, "other_relaxed_structures": [{"binding": "It is split into Cl3Sn (bonded to the surface's O and Ru) and Cl (bonded to the surface's Ru). Within the adsorbate 1 Sn–Cl bond opened.", "energy_from_the_same_zero_eV": -3.91}], "structure": {"about": "In Å, from the slab's nearest atom, with z along the outward normal.", "cell_ang": [[10.788, 0.0, 0.0], [-5.394, 9.343, 0.0], [0.0, 0.0, 28.0]], "adsorbate": ["Sn 0.01 -0.01 2.06", "Cl 2.36 1.34 1.27", "Cl 4.16 -2.40 0.83", "Cl -2.35 1.36 1.26", "Cl 0.02 -2.72 1.27"], "nearest_atoms_of_the_slab": ["O 0.00 0.00 0.00", "Ru 0.00 -3.08 -1.17", "Ru 2.67 1.54 -1.17", "Ru -2.67 1.54 -1.17", "Ru 5.38 -3.11 -1.19", "Ru 3.99 -0.81 -1.11", "Ru 2.70 -3.05 -1.11", "O 5.46 0.07 -0.04", "O 2.67 -4.77 -0.04", "Ru 0.01 1.68 -1.19", "Ru -1.45 -0.84 -1.19", "Ru 1.44 -0.83 -1.21", "O 2.68 4.68 -0.01", "Ru -1.26 3.83 -1.15", "Ru -3.95 -0.83 -1.15", "Ru 1.26 3.86 -1.14", "Ru -2.71 -3.03 -1.14", "Ru -1.28 -5.49 -1.13", "Ru 1.25 -5.51 -1.15", "Ru 5.40 1.67 -1.15"]}}, "as_the_other_functionals_relaxed_it": {"rev-vdW-DF2": {"lattice_longer_by_percent": 0.5, "bond_from_its_Cl_to_Ru_ang": 2.46}}, "orbital_levels_from_the_vacuum_eV": {"about": "An empty level within 1.2 eV of the vacuum is left out.", "r²SCAN+rVV10": {"free_adsorbate": {"highest_filled": -8.68, "lowest_empty": -3.93}}}, "runs_below": "They are those on the slab with its adsorbate, and any that ran out of memory. The references' had like inputs, and are left out with their warnings. The first steps were stopped after six on purpose, which the DFT code can call a failure.", "run_times": ["relaxations with a learned potential, and not DFT (73 atoms): 23 s on one shared H100.", "search for poses with the learned potential PET-MAD-S 1.6.0 and D3 (73 atoms): 1,065 s on 16 vCPUs (AMD EPYC).", "r²SCAN+rVV10 first steps from several poses in the DFT code, 5 runs (73 atoms): 237 to 2,251 s each on 8 vCPUs (AMD EPYC, Intel Xeon).", "r²SCAN+rVV10 relaxation, 5 runs (73 atoms): 411 to 1,648 s each on 8 vCPUs (AMD EPYC, Intel Xeon).", "r²SCAN+rVV10 single point, 2 runs (73 atoms): 509 to 626 s each on 8 vCPUs (AMD EPYC, Intel Xeon).", "rev-vdW-DF2 relaxation (73 atoms): 109 s on 8 vCPUs (AMD EPYC).", "rev-vdW-DF2 single point (73 atoms): 310 s on 8 vCPUs (Intel Xeon).", "vdW-DF2 relaxation (73 atoms): 194 s on 8 vCPUs (AMD EPYC).", "vdW-DF2 single point (73 atoms): 286 s on 8 vCPUs (Intel Xeon)."]}